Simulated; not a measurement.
{"formula": "Y3Cu4Ga2", "space_group": "C2/m", "property": "orbital make-up of the electronic states", "method": {"name": "r²SCAN, with Löwdin's projections of the states", "program": "our DFT code", "known_error": "In our tests on 61 crystals, our DFT code and VASP agreed within 0.05 eV on a centre and 1 point on a share nine times in ten, but another choice of orbitals often changes a share by 10 to 60% of itself, and typically moves a centre by 0.1 eV, or by 0.3 for an early metal's d and 0.7 for a metal's p."}, "notes": ["Our DFT code projects the states on free atoms' orbitals, made orthogonal by Löwdin's method, and our own script averages over energy, so counts and shares are approximate.", "A shell's centre is the mean energy of the middle 80% of its filled states, over all its element's atoms, and its marks are the means around their 10% and 90% points. Its count includes its share of the bonds, so a formally empty shell has one too.", "Energies are from the Fermi level, and states are counted down to −12 eV, or −17 for Y 4d, Ga 4s and Ga 4p. A shell may have gaps between its marks, so its centre is a mean and needn't be a level. Weight in a distant band can pull a mark far out, and the centre too.", "Densities of states are of both spins, and are converged to about 5%, except beside narrow peaks and in dips. Those at the Fermi level are averaged over about 0.1 eV, so beside a steep edge they take in its tail.", "The rest of the states lies in shells that aren't named, such as most elements' outer s, or in no orbital, as between the atoms. Most metals' empty p shells aren't projected on, so their neighbours' counts and shares take in part of that weight.", "The d shell of Y is wide enough to take in part of the neighbours' states, so its weight in the filled states and at the Fermi level can be too high."], "values": {"filled_shells": {"Y 4d": {"electrons_per_atom": 2.1, "centre_eV": -2.2, "lower_mark_eV": -5.5, "upper_mark_eV": -0.2}, "Cu 3d": {"electrons_per_atom": 9.7, "centre_eV": -3.15, "lower_mark_eV": -3.8, "upper_mark_eV": -2.4}, "Ga 4s": {"electrons_per_atom": 1.3, "centre_eV": -6.44, "lower_mark_eV": -8.0, "upper_mark_eV": -2.2}, "Ga 4p": {"electrons_per_atom": 2.7, "centre_eV": -2.12, "lower_mark_eV": -4.8, "upper_mark_eV": -0.3}}, "states_at_the_fermi_level_per_eV_per_atom": 0.66, "mean_states_per_eV_per_atom_in_ranges_from_the_fermi_level": {"−1.5 to 0 eV": 0.57, "−0.3 to 0 eV": 0.72, "0 to 0.3 eV": 0.52, "0 to 1.5 eV": 0.55}, "shares_at_the_fermi_level_percent": {"Y 4d": 45, "Ga 4p": 29, "Cu 3d": 9, "Ga 4s": 1, "the rest": 15}, "states_at_the_fermi_level_per_eV_per_atom_of_its_element": {"Y 4d": 0.89, "Cu 3d": 0.13, "Ga 4s": 0.029, "Ga 4p": 0.87}}, "structure": {"cell": {"a": 10.348, "b": 4.279, "c": 8.208, "beta": 111.88}, "sites": [["Y", "2a", 0, 0, 0], ["Y", "4i", 0.3528, 0, 0.3145], ["Cu", "4i", 0.0842, 0, 0.4152], ["Cu", "4i", 0.2768, 0, 0.9398], ["Ga", "4i", 0.3573, 0, 0.6916]], "relaxed_in": "r²SCAN", "starting_structure": "a calculated one from the Alexandria database"}, "ground_state": {"method": "r²SCAN", "program": "our DFT code", "energy_above_hull_meV_per_atom": 27, "magnetic_order": "none"}, "notes_on_the_results": {"notes": ["Within 1.5 eV of the Fermi level the density of states, per eV and atom and averaged over about 0.1 eV, is highest (0.77) at +0.95 eV. It stays above half of that from −1.28 to +1.38 eV. Within 1.5 eV of the Fermi level it is lowest (0.34) at −1.45 eV."]}, "run_times": {"this_property": ["Our DFT code, r²SCAN single point with density of states (9 atoms, 10×10×10 k-mesh, 18×18×18 k-mesh for the density of states): 1.7 min on 16 vCPUs (AMD EPYC)."]}}